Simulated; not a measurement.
{"pair": "Cr–Fe", "atomic_numbers": [24, 26], "series": ["Short-range repulsion between Cr and another atom", "Short-range repulsion between Fe and another atom"], "about": "The energy of two neutral atoms as they're pushed together, over that of the separate atoms in the same method. It sets how an ion scatters and slows in plasma etching, sputtering and implantation. Each value is that of the lowest electronic state found with the nuclei at rest. A real collision can be too fast to stay in that state, and can eject electrons, and in a solid the neighbours change the last few eV.", "method": "All-electron calculations in PySCF, spin-unrestricted, with scalar relativity (spin-free X2C), Gaussian nuclei, density fitting and no spin–orbit coupling. The basis is Dyall's uncontracted all-electron triple-zeta one, to which we added even-tempered diffuse functions, and d and f functions in its gaps. It has no counterpoise correction. Of the functionals, r²SCAN is the main one, and only ωB97M-V has a term for dispersion.", "search": "At each distance r²SCAN searched the spins and the numbers of filled σ, π, δ and φ orbitals, in the like double-zeta basis, with real orbitals and the symmetry C2v. It moved one electron at a time, tried the neighbouring distances' configurations and orbitals, and tried opposite spins on the two atoms. The other methods ranked up to twelve of its configurations within 2 eV of its lowest, in that basis. Its own lowest few and each of theirs were then run in the triple-zeta basis, where each method gives its lowest. They all start from r²SCAN's orbitals, so they can miss a state that it puts higher or lacks, as where Hartree–Fock would part the two spins further, or slide into another of the same symmetry. No solution's stability was tested, so one may be a saddle point, and too high. For each free atom, up to eight within 2 eV were run in every method. A d-block atom was also run from every high-spin filling of its s and d orbitals, and of their hybrids. Under about 100 eV, Hartree–Fock then made a like search of its own for the pair, and gives the lower of its two results. MP2 and CCSD(T) weren't run on that search's states.", "correlated_methods": "CCSD(T) is unrestricted MP2 in the triple-zeta basis, plus the difference between CCSD(T) and MP2 in the double-zeta one, without its highest empty orbitals. For the pair it's the lowest over the configurations that are lowest in r²SCAN, ωB97M-V or MP2. A run with an amplitude over 0.6 has broken down, and isn't counted, for the pair or for an atom. CCSD(T) also needs the same Hartree–Fock determinant in both bases. So under 100 eV it isn't given where a jump in the difference between their MP2 correlation energies suggests otherwise, as at about 0.2% of points. MP2 and CCSD(T) correlate the outer 30 of the 50 electrons, and are given only at distances where a gap still lies between those and the rest. In MP2 tests of four heavy pairs that freeze shallow shells, that raised the repulsion by up to 4% at 20 to 110 eV, and by up to 16% at a few eV.", "formulas": "ZBL, Kr–C and Molière aren't calculations of this pair. They're the general screened Coulomb formulas that simulators of sputtering and implantation use, with the last two on Firsov's screening length, as in SDTrimSP's manual (Mutzke et al., report IPP 2019-02).", "numerical_checks": "A sample of 89 pairs was searched again, about twice as widely. Atoms with open d shells are the hardest to search, and there is one such atom in 39 of those pairs, and two in 14. Of the sample's 1845 distances, the second search was over 0.05 eV lower at 5 (at worst by 0.08 eV, for Mg–La at 2.2 Å, or 4% of its energy of 2.11 eV), and the first at 4 (at worst by 0.12 eV, for Br–Zr at 2 Å, or 7.1% of its energy of -1.67 eV). At 24 test geometries of 12 pairs, a much finer grid, exact integrals on the same density, and dropping fewer nearly dependent functions each moved r²SCAN's repulsion by at most 0.004 eV, and at most 0.7%.", "lab_check": "This sort of pair hasn't been checked against measurements, which we have only for pairs of noble gases. Pairs of noble gases missed our check against 26 curves of 14 pairs, which were fitted to the scattering of fast beams between 1954 and 1974, and mostly come from one review (Leonas, Sov. Phys. Usp. 15, 266 (1973)). At the middles of those curves, from 0.4 to 78 eV, r²SCAN's closest approach is off by a mean 5.4% (the mark was 5%, the signed mean is +3.7% and the worst 13%), CCSD(T)'s by 5.4% and the ZBL formula's by 9.7%. In its changes between pairs, of a mean 0.61 Å, r²SCAN is off by 21% (the mark was a third), with the right sign in 219 of the 222 over 0.1 Å.", "doubts": ["Some of these results are doubtful; see the notes after them."], "free_atoms_in_r²SCAN": {"Cr": {"spin": 6, "highest_filled_level_eV": -3.82}, "Fe": {"spin": 4, "highest_filled_level_eV": -4.53}}, "energies_eV": [{"distance_Å": 0.2, "r²SCAN": 11441.0, "LDA": 11417.7, "PBE0": 11435.9, "ωB97M-V": 11440.8, "Hartree–Fock": 11452.8, "ZBL": 11271.2, "Kr–C": 11311.4, "Molière": 10971.4}, {"distance_Å": 0.25, "r²SCAN": 6944.9, "LDA": 6927.2, "PBE0": 6940.9, "ωB97M-V": 6944.6, "Hartree–Fock": 6950.3, "MP2": 6947.7, "CCSD(T)": 6947.7, "ZBL": 6964.7, "Kr–C": 7070.2, "Molière": 6996.5}, {"distance_Å": 0.3, "r²SCAN": 4443.9, "LDA": 4429.2, "PBE0": 4440.8, "ωB97M-V": 4443.8, "Hartree–Fock": 4447.4, "MP2": 4445.2, "CCSD(T)": 4445.1, "ZBL": 4554.2, "Kr–C": 4675.8, "Molière": 4763.9}, {"distance_Å": 0.35, "r²SCAN": 2998.5, "LDA": 2985.7, "PBE0": 2996.2, "ωB97M-V": 2998.7, "Hartree–Fock": 3003.2, "MP2": 2999.3, "CCSD(T)": 2999.8, "ZBL": 3105.5, "Kr–C": 3218.3, "Molière": 3395.8}, {"distance_Å": 0.4, "r²SCAN": 2119.4, "LDA": 2108.5, "PBE0": 2117.7, "ωB97M-V": 2119.8, "Hartree–Fock": 2125.3, "MP2": 2120.6, "CCSD(T)": 2121.4, "ZBL": 2188.2, "Kr–C": 2283.0, "Molière": 2501.3}, {"distance_Å": 0.45, "r²SCAN": 1535.5, "LDA": 1526.4, "PBE0": 1534.8, "ωB97M-V": 1536.4, "Hartree–Fock": 1542.9, "MP2": 1535.9, "CCSD(T)": 1537.8, "ZBL": 1583.2, "Kr–C": 1659.0, "Molière": 1887.1}, {"distance_Å": 0.5, "r²SCAN": 1073.9, "LDA": 1066.4, "PBE0": 1072.8, "ωB97M-V": 1074.5, "Hartree–Fock": 1078.7, "MP2": 1073.6, "CCSD(T)": 1075.0, "ZBL": 1170.6, "Kr–C": 1229.8, "Molière": 1449.3}, {"distance_Å": 0.6, "r²SCAN": 536.6, "LDA": 531.3, "PBE0": 536.1, "ωB97M-V": 537.2, "Hartree–Fock": 540.9, "MP2": 535.4, "CCSD(T)": 537.1, "ZBL": 673.7, "Kr–C": 709.1, "Molière": 887.8}, {"distance_Å": 0.7, "r²SCAN": 284.9, "LDA": 280.7, "PBE0": 284.9, "ωB97M-V": 285.8, "Hartree–Fock": 290.7, "MP2": 283.1, "CCSD(T)": 285.6, "ZBL": 408.4, "Kr–C": 430.1, "Molière": 562.8}, {"distance_Å": 0.8, "r²SCAN": 160.1, "LDA": 156.2, "PBE0": 160.5, "ωB97M-V": 161.1, "Hartree–Fock": 167.9, "MP2": 157.1, "CCSD(T)": 160.9, "ZBL": 257.3, "Kr–C": 271.2, "Molière": 365.2}, {"distance_Å": 0.9, "r²SCAN": 91.93, "LDA": 88.16, "PBE0": 92.51, "ωB97M-V": 93.0, "Hartree–Fock": 101.3, "MP2": 87.98, "CCSD(T)": 92.87, "ZBL": 167.0, "Kr–C": 176.1, "Molière": 241.0}, {"distance_Å": 1.0, "r²SCAN": 52.25, "LDA": 48.42, "PBE0": 53.17, "ωB97M-V": 53.49, "Hartree–Fock": 63.32, "MP2": 46.9, "CCSD(T)": 53.14, "ZBL": 111.1, "Kr–C": 117.0, "Molière": 161.1}, {"distance_Å": 1.1, "r²SCAN": 28.63, "LDA": 24.56, "PBE0": 29.75, "ωB97M-V": 30.04, "Hartree–Fock": 40.52, "MP2": 22.32, "CCSD(T)": 29.79, "ZBL": 75.38, "Kr–C": 79.18, "Molière": 108.8}, {"distance_Å": 1.2, "r²SCAN": 14.91, "LDA": 10.82, "PBE0": 16.09, "ωB97M-V": 16.34, "Hartree–Fock": 27.44, "MP2": 6.847, "CCSD(T)": 15.78, "ZBL": 52.07, "Kr–C": 54.33, "Molière": 74.08}, {"distance_Å": 1.3, "r²SCAN": 7.374, "LDA": 3.32, "PBE0": 8.719, "ωB97M-V": 8.954, "Hartree–Fock": 19.85, "MP2": -0.048, "CCSD(T)": 8.246, "ZBL": 36.55, "Kr–C": 37.7, "Molière": 50.8}, {"distance_Å": 1.4, "r²SCAN": 3.514, "LDA": -0.492, "PBE0": 5.027, "ωB97M-V": 5.258, "Hartree–Fock": 14.41, "MP2": -1.907, "CCSD(T)": 4.233, "ZBL": 26.04, "Kr–C": 26.39, "Molière": 35.04}, {"distance_Å": 1.5, "r²SCAN": 1.751, "LDA": -2.201, "PBE0": 3.349, "ωB97M-V": 3.585, "Hartree–Fock": 10.54, "MP2": -3.796, "CCSD(T)": 2.678, "ZBL": 18.79, "Kr–C": 18.61, "Molière": 24.3}, {"distance_Å": 1.6, "r²SCAN": 1.105, "LDA": -2.766, "PBE0": 2.602, "ωB97M-V": 2.746, "Hartree–Fock": 7.814, "MP2": -6.433, "CCSD(T)": 1.343, "ZBL": 13.74, "Kr–C": 13.2, "Molière": 16.92}, {"distance_Å": 1.8, "r²SCAN": -0.04, "LDA": -2.39, "PBE0": 0.968, "ωB97M-V": 1.085, "Hartree–Fock": 4.443, "MP2": 1.575, "CCSD(T)": 0.612, "ZBL": 7.589, "Kr–C": 6.735, "Molière": 8.302}, {"distance_Å": 2.0, "r²SCAN": -0.662, "LDA": -2.263, "PBE0": 0.022, "ωB97M-V": 0.085, "Hartree–Fock": 2.562, "MP2": 0.308, "CCSD(T)": 0.057, "ZBL": 4.358, "Kr–C": 3.487, "Molière": 4.124}], "closest_approach": {"about": "The turning point of a head-on collision with that energy in the centre-of-mass frame, by interpolating each method's energies.", "values": [{"energy_eV": 1, "distance_Å": {"r²SCAN": 1.616, "LDA": 1.351, "PBE0": 1.795, "ωB97M-V": 1.812, "MP2": 1.95, "CCSD(T)": 1.674, "ZBL": 2.589, "Kr–C": 2.389, "Molière": 2.414}, "formulas'_errors_in_%_of_r²SCAN's_distance": {"ZBL": 60.2, "Kr–C": 47.8, "Molière": 49.4}, "of_the_methods_but_Hartree–Fock": {"spread_in_%_of_r²SCAN's_distance": 37.1, "against_ZBL": "all stop the atoms closer together"}}, {"energy_eV": 3, "distance_Å": {"r²SCAN": 1.422, "LDA": 1.306, "PBE0": 1.544, "ωB97M-V": 1.569, "Hartree–Fock": 1.942, "MP2": 1.243, "CCSD(T)": 1.477, "ZBL": 2.142, "Kr–C": 2.046, "Molière": 2.092}, "formulas'_errors_in_%_of_r²SCAN's_distance": {"ZBL": 50.6, "Kr–C": 43.9, "Molière": 47.1}, "of_the_methods_but_Hartree–Fock": {"spread_in_%_of_r²SCAN's_distance": 22.9, "against_ZBL": "all stop the atoms closer together"}}, {"energy_eV": 10, "distance_Å": {"r²SCAN": 1.257, "LDA": 1.208, "PBE0": 1.277, "ωB97M-V": 1.281, "Hartree–Fock": 1.517, "MP2": 1.172, "CCSD(T)": 1.271, "ZBL": 1.705, "Kr–C": 1.682, "Molière": 1.747}, "formulas'_errors_in_%_of_r²SCAN's_distance": {"ZBL": 35.6, "Kr–C": 33.8, "Molière": 39.0}, "of_the_methods_but_Hartree–Fock": {"spread_in_%_of_r²SCAN's_distance": 8.6, "against_ZBL": "all stop the atoms closer together"}}, {"energy_eV": 30, "distance_Å": {"r²SCAN": 1.092, "LDA": 1.072, "PBE0": 1.099, "ωB97M-V": 1.1, "Hartree–Fock": 1.175, "MP2": 1.063, "CCSD(T)": 1.099, "ZBL": 1.358, "Kr–C": 1.364, "Molière": 1.442}, "formulas'_errors_in_%_of_r²SCAN's_distance": {"ZBL": 24.3, "Kr–C": 24.8, "Molière": 32.0}, "of_the_methods_but_Hartree–Fock": {"spread_in_%_of_r²SCAN's_distance": 3.4, "against_ZBL": "all stop the atoms closer together"}}, {"energy_eV": 100, "distance_Å": {"r²SCAN": 0.885, "LDA": 0.878, "PBE0": 0.886, "ωB97M-V": 0.887, "Hartree–Fock": 0.903, "MP2": 0.878, "CCSD(T)": 0.887, "ZBL": 1.027, "Kr–C": 1.04, "Molière": 1.122}, "formulas'_errors_in_%_of_r²SCAN's_distance": {"ZBL": 16.0, "Kr–C": 17.5, "Molière": 26.8}, "of_the_methods_but_Hartree–Fock": {"spread_in_%_of_r²SCAN's_distance": 1.0, "against_ZBL": "all stop the atoms closer together"}}, {"energy_eV": 300, "distance_Å": {"r²SCAN": 0.691, "LDA": 0.689, "PBE0": 0.691, "ωB97M-V": 0.692, "Hartree–Fock": 0.695, "MP2": 0.691, "CCSD(T)": 0.692, "ZBL": 0.766, "Kr–C": 0.777, "Molière": 0.847}, "formulas'_errors_in_%_of_r²SCAN's_distance": {"ZBL": 10.8, "Kr–C": 12.4, "Molière": 22.5}, "of_the_methods_but_Hartree–Fock": {"spread_in_%_of_r²SCAN's_distance": 0.4, "against_ZBL": "all stop the atoms closer together"}}, {"energy_eV": 1000, "distance_Å": {"r²SCAN": 0.51, "LDA": 0.509, "PBE0": 0.51, "ωB97M-V": 0.51, "Hartree–Fock": 0.511, "MP2": 0.51, "CCSD(T)": 0.51, "ZBL": 0.527, "Kr–C": 0.536, "Molière": 0.575}, "formulas'_errors_in_%_of_r²SCAN's_distance": {"ZBL": 3.4, "Kr–C": 5.2, "Molière": 12.7}, "of_the_methods_but_Hartree–Fock": {"spread_in_%_of_r²SCAN's_distance": 0.2, "against_ZBL": "all stop the atoms closer together"}}, {"energy_eV": 3000, "distance_Å": {"r²SCAN": 0.3499, "LDA": 0.3494, "PBE0": 0.3498, "ωB97M-V": 0.3499, "Hartree–Fock": 0.3501, "MP2": 0.35, "CCSD(T)": 0.35, "ZBL": 0.3548, "Kr–C": 0.3599, "Molière": 0.3697}, "formulas'_errors_in_%_of_r²SCAN's_distance": {"ZBL": 1.4, "Kr–C": 2.9, "Molière": 5.7}, "of_the_methods_but_Hartree–Fock": {"spread_in_%_of_r²SCAN's_distance": 0.2, "against_ZBL": "all stop the atoms closer together"}}]}, "momentum_transfer_cross_section": {"about": "The classical scattering integral of 1 − cos θ over the impact area, at that energy in the centre-of-mass frame, by our own quadrature. A calculated curve counts only where it's positive, so the pair's attraction is left out. The nuclear stopping is the energy that the moving atom loses to one at rest, integrated over the impact area, and so is that area times half its loss in a head-on collision. It's for the elements' mean masses, and leaves out electronic stopping.", "values": [{"energy_eV": 100, "area_Å²": {"r²SCAN": 2.83, "LDA": 2.79, "PBE0": 2.82, "ωB97M-V": 2.83, "MP2": 2.8, "CCSD(T)": 2.84, "ZBL": 3.94, "Kr–C": 4.03, "Molière": 4.63}, "formulas'_errors_in_%_of_r²SCAN's_area": {"ZBL": 39.3, "Kr–C": 42.7, "Molière": 63.9}, "nuclear_stopping": {"Cr on Fe": {"energy_in_the_laboratory_eV": 193, "eV_Å²": {"r²SCAN": 273.0, "ZBL": 380.0}}, "Fe on Cr": {"energy_in_the_laboratory_eV": 207, "eV_Å²": {"r²SCAN": 293.0, "ZBL": 408.0}}}}, {"energy_eV": 300, "area_Å²": {"r²SCAN": 1.79, "LDA": 1.78, "PBE0": 1.79, "ωB97M-V": 1.79, "MP2": 1.79, "CCSD(T)": 1.79, "ZBL": 2.26, "Kr–C": 2.33, "Molière": 2.76}, "formulas'_errors_in_%_of_r²SCAN's_area": {"ZBL": 26.5, "Kr–C": 30.4, "Molière": 54.1}, "nuclear_stopping": {"Cr on Fe": {"energy_in_the_laboratory_eV": 579, "eV_Å²": {"r²SCAN": 518.0, "ZBL": 655.0}}, "Fe on Cr": {"energy_in_the_laboratory_eV": 622, "eV_Å²": {"r²SCAN": 556.0, "ZBL": 704.0}}}}, {"energy_eV": 1000, "area_Å²": {"r²SCAN": 0.995, "LDA": 0.992, "PBE0": 0.993, "ωB97M-V": 0.994, "MP2": 0.998, "CCSD(T)": 0.995, "ZBL": 1.12, "Kr–C": 1.16, "Molière": 1.36}, "formulas'_errors_in_%_of_r²SCAN's_area": {"ZBL": 12.9, "Kr–C": 16.7, "Molière": 37.1}, "nuclear_stopping": {"Cr on Fe": {"energy_in_the_laboratory_eV": 1931, "eV_Å²": {"r²SCAN": 959.0, "ZBL": 1080.0}}, "Fe on Cr": {"energy_in_the_laboratory_eV": 2074, "eV_Å²": {"r²SCAN": 1030.0, "ZBL": 1160.0}}}}, {"energy_eV": 3000, "area_Å²": {"r²SCAN": 0.52, "LDA": 0.519, "PBE0": 0.52, "ωB97M-V": 0.52, "MP2": 0.521, "CCSD(T)": 0.521, "ZBL": 0.535, "Kr–C": 0.553, "Molière": 0.612}, "formulas'_errors_in_%_of_r²SCAN's_area": {"ZBL": 2.8, "Kr–C": 6.3, "Molière": 17.5}, "nuclear_stopping": {"Cr on Fe": {"energy_in_the_laboratory_eV": 5793, "eV_Å²": {"r²SCAN": 1510.0, "ZBL": 1550.0}}, "Fe on Cr": {"energy_in_the_laboratory_eV": 6222, "eV_Å²": {"r²SCAN": 1620.0, "ZBL": 1660.0}}}}]}, "electronic_states": {"about": "In r²SCAN. The screening is the energy as a share of the bare nuclei's repulsion. The spin is the excess of electrons with one spin over those with the other, or 2S. Where S² is well over S(S + 1), the determinant mixes several spin states, and its spin needn't be the true ground state's. Other methods' spins are given where their lowest configuration's differs. A dipole is positive if the second atom's end is. The next configuration's energy is over the lowest's, and is given only where one that was run lies within 1 eV. It has to differ in its numbers of σ, π, δ or φ electrons, or of doubly filled orbitals.", "values": [{"distance_Å": 0.2, "screening": 0.255, "electrons": "21 σ, 24 π, 5 δ", "spin": 2, "S²": 2.0, "highest_filled_level_eV": -3.2, "dipole_D": 0.98, "spin_in_other_methods": {"LDA": 0, "PBE0": 0, "ωB97M-V": 0, "Hartree–Fock": 0}, "next_configuration_eV": 0.09, "starts_tried": 14}, {"distance_Å": 0.25, "screening": 0.193, "electrons": "22 σ, 24 π, 4 δ", "spin": 0, "S²": 0.55, "highest_filled_level_eV": -5.27, "dipole_D": 0.31, "next_configuration_eV": 0.79, "starts_tried": 10}, {"distance_Å": 0.3, "screening": 0.148, "electrons": "22 σ, 24 π, 4 δ", "spin": 0, "S²": 0.39, "highest_filled_level_eV": -5.79, "dipole_D": 0.29, "starts_tried": 10}, {"distance_Å": 0.35, "screening": 0.117, "electrons": "22 σ, 24 π, 4 δ", "spin": 0, "S²": 0.0, "highest_filled_level_eV": -6.39, "dipole_D": 0.6, "starts_tried": 7}, {"distance_Å": 0.4, "screening": 0.0943, "electrons": "22 σ, 24 π, 4 δ", "spin": 0, "S²": 0.0, "highest_filled_level_eV": -6.0, "dipole_D": 0.09, "starts_tried": 8}, {"distance_Å": 0.45, "screening": 0.0769, "electrons": "24 σ, 22 π, 4 δ", "spin": 2, "S²": 2.01, "highest_filled_level_eV": -4.4, "dipole_D": -3.46, "next_configuration_eV": 0.0, "starts_tried": 16}, {"distance_Å": 0.5, "screening": 0.0598, "electrons": "24 σ, 22 π, 4 δ", "spin": 2, "S²": 2.01, "highest_filled_level_eV": -4.51, "dipole_D": -0.61, "starts_tried": 11}, {"distance_Å": 0.6, "screening": 0.0358, "electrons": "24 σ, 22 π, 4 δ", "spin": 2, "S²": 2.01, "highest_filled_level_eV": -4.04, "dipole_D": -1.17, "next_configuration_eV": 0.96, "starts_tried": 11}, {"distance_Å": 0.7, "screening": 0.0222, "electrons": "24 σ, 22 π, 4 δ", "spin": 2, "S²": 2.02, "highest_filled_level_eV": -4.12, "dipole_D": -1.42, "next_configuration_eV": 0.78, "starts_tried": 16}, {"distance_Å": 0.8, "screening": 0.0143, "electrons": "24 σ, 22 π, 4 δ", "spin": 2, "S²": 2.02, "highest_filled_level_eV": -4.27, "dipole_D": -1.47, "next_configuration_eV": 0.13, "starts_tried": 19}, {"distance_Å": 0.9, "screening": 0.00921, "electrons": "24 σ, 21 π, 5 δ", "spin": 2, "S²": 2.02, "highest_filled_level_eV": -3.36, "dipole_D": -1.36, "next_configuration_eV": 0.31, "starts_tried": 26}, {"distance_Å": 1.0, "screening": 0.00582, "electrons": "24 σ, 21 π, 5 δ", "spin": 2, "S²": 2.02, "highest_filled_level_eV": -3.38, "dipole_D": -1.3, "next_configuration_eV": 0.13, "starts_tried": 22}, {"distance_Å": 1.1, "screening": 0.00351, "electrons": "25 σ, 20 π, 5 δ", "spin": 2, "S²": 2.01, "highest_filled_level_eV": -3.07, "dipole_D": -0.79, "next_configuration_eV": 0.26, "starts_tried": 24}, {"distance_Å": 1.2, "screening": 0.00199, "electrons": "24 σ, 20 π, 6 δ", "spin": 2, "S²": 2.02, "highest_filled_level_eV": -2.89, "dipole_D": -0.94, "next_configuration_eV": 0.47, "starts_tried": 33}, {"distance_Å": 1.3, "screening": 0.00107, "electrons": "24 σ, 20 π, 6 δ", "spin": 2, "S²": 2.18, "highest_filled_level_eV": -2.53, "dipole_D": -0.88, "next_configuration_eV": 0.68, "starts_tried": 31}, {"distance_Å": 1.4, "screening": 0.000548, "electrons": "24 σ, 20 π, 6 δ", "spin": 2, "S²": 2.16, "highest_filled_level_eV": -2.78, "dipole_D": -0.83, "spin_in_other_methods": {"MP2": 0}, "next_configuration_eV": 0.67, "starts_tried": 31}, {"distance_Å": 1.5, "screening": 0.000292, "electrons": "24 σ, 20 π, 6 δ", "spin": 2, "S²": 2.17, "highest_filled_level_eV": -2.89, "dipole_D": -0.82, "next_configuration_eV": 0.54, "starts_tried": 36}, {"distance_Å": 1.6, "screening": 0.000197, "electrons": "24 σ, 20 π, 6 δ", "spin": 2, "S²": 2.27, "highest_filled_level_eV": -2.82, "dipole_D": -0.83, "spin_in_other_methods": {"MP2": 4}, "next_configuration_eV": 0.04, "starts_tried": 40}, {"distance_Å": 1.8, "screening": -8.08e-06, "electrons": "25 σ, 20 π, 5 δ", "spin": 2, "S²": 4.03, "highest_filled_level_eV": -3.48, "dipole_D": -0.96, "next_configuration_eV": 0.09, "starts_tried": 41}, {"distance_Å": 2.0, "screening": -0.000147, "electrons": "25 σ, 20 π, 5 δ", "spin": 2, "S²": 4.68, "highest_filled_level_eV": -3.47, "dipole_D": -1.2, "next_configuration_eV": 0.08, "starts_tried": 38}]}, "convergence_with_the_basis": [{"distance_Å": 0.35, "r²SCAN_eV": {"double_zeta": 3053.5, "triple_zeta": 2998.5, "quadruple_zeta": 2996.6}, "triple_over_quadruple_in_%": 0.1}, {"distance_Å": 0.7, "r²SCAN_eV": {"double_zeta": 294.4, "triple_zeta": 284.9, "quadruple_zeta": 284.2}, "triple_over_quadruple_in_%": 0.3}, {"distance_Å": 1.1, "r²SCAN_eV": {"double_zeta": 29.32, "triple_zeta": 28.63, "quadruple_zeta": 28.59}, "triple_over_quadruple_in_%": 0.2}, {"distance_Å": 1.4, "r²SCAN_eV": {"double_zeta": 3.605, "triple_zeta": 3.514, "quadruple_zeta": 3.507}, "triple_over_quadruple_in_%": 0.2}], "against_VASP": {"about": "How close VASP's PAW files can come. These are other runs than those above: r²SCAN without spin and with Fermi smearing of 0.3 eV, for the pair and its atoms, so that both codes treat spin and occupations alike. The values are free energies. VASP had its PBE-made files, a cubic box of 11 Å and the stated cutoff. Its error is against PySCF with all electrons, and includes those of its frozen cores, its overlapping spheres, its cutoff and its box, and that of PySCF's basis. The box's reached 3.5% in tests with Cs, at 3 eV. VASP's error is given as a percentage only where the all-electron repulsion is over 3 eV. A null is a run that didn't converge or finish, as VASP's may not where its spheres overlap far.", "values": [{"distance_Å": 0.8, "all_electrons_eV": 152.1, "VASP_eV": {"Cr and Fe at 400 eV": 80.13, "Cr_pv and Fe_pv at 400 eV": 193.0, "Cr_sv_GW and Fe_sv_GW at 900 eV": 269.2}, "error_in_%": {"Cr and Fe at 400 eV": -47.3, "Cr_pv and Fe_pv at 400 eV": 26.9, "Cr_sv_GW and Fe_sv_GW at 900 eV": 77.0}}, {"distance_Å": 0.9, "all_electrons_eV": 84.05, "VASP_eV": {"Cr and Fe at 400 eV": 39.92, "Cr_pv and Fe_pv at 400 eV": 94.66, "Cr_sv_GW and Fe_sv_GW at 900 eV": 136.1}, "error_in_%": {"Cr and Fe at 400 eV": -52.5, "Cr_pv and Fe_pv at 400 eV": 12.6, "Cr_sv_GW and Fe_sv_GW at 900 eV": 61.9}}, {"distance_Å": 1.0, "all_electrons_eV": 44.36, "VASP_eV": {"Cr and Fe at 400 eV": 16.92, "Cr_pv and Fe_pv at 400 eV": 43.23, "Cr_sv_GW and Fe_sv_GW at 900 eV": 65.55}, "error_in_%": {"Cr and Fe at 400 eV": -61.8, "Cr_pv and Fe_pv at 400 eV": -2.5, "Cr_sv_GW and Fe_sv_GW at 900 eV": 47.8}}, {"distance_Å": 1.1, "all_electrons_eV": 20.78, "VASP_eV": {"Cr and Fe at 400 eV": 4.918, "Cr_pv and Fe_pv at 400 eV": 18.76, "Cr_sv_GW and Fe_sv_GW at 900 eV": 28.99}, "error_in_%": {"Cr and Fe at 400 eV": -76.3, "Cr_pv and Fe_pv at 400 eV": -9.7, "Cr_sv_GW and Fe_sv_GW at 900 eV": 39.5}}, {"distance_Å": 1.2, "all_electrons_eV": 7.213, "VASP_eV": {"Cr and Fe at 400 eV": -0.817, "Cr_pv and Fe_pv at 400 eV": 7.54, "Cr_sv_GW and Fe_sv_GW at 900 eV": 10.25}, "error_in_%": {"Cr and Fe at 400 eV": -111.3, "Cr_pv and Fe_pv at 400 eV": 4.5, "Cr_sv_GW and Fe_sv_GW at 900 eV": 42.1}}, {"distance_Å": 1.3, "all_electrons_eV": -0.179, "VASP_eV": {"Cr and Fe at 400 eV": -3.601, "Cr_pv and Fe_pv at 400 eV": 1.837, "Cr_sv_GW and Fe_sv_GW at 900 eV": 0.894}}, {"distance_Å": 1.4, "all_electrons_eV": -3.928, "VASP_eV": {"Cr and Fe at 400 eV": -5.141, "Cr_pv and Fe_pv at 400 eV": -1.532, "Cr_sv_GW and Fe_sv_GW at 900 eV": -3.536}}, {"distance_Å": 1.5, "all_electrons_eV": -5.624, "VASP_eV": {"Cr and Fe at 400 eV": -5.971, "Cr_pv and Fe_pv at 400 eV": -3.646, "Cr_sv_GW and Fe_sv_GW at 900 eV": -5.449}}, {"distance_Å": 1.6, "all_electrons_eV": -6.21, "VASP_eV": {"Cr and Fe at 400 eV": -6.289, "Cr_pv and Fe_pv at 400 eV": -4.897, "Cr_sv_GW and Fe_sv_GW at 900 eV": -6.104}}, {"distance_Å": 1.8, "all_electrons_eV": null, "VASP_eV": {"Cr and Fe at 400 eV": -5.963, "Cr_pv and Fe_pv at 400 eV": -5.549, "Cr_sv_GW and Fe_sv_GW at 900 eV": -5.872}}, {"distance_Å": 2.0, "all_electrons_eV": -5.04, "VASP_eV": {"Cr and Fe at 400 eV": -5.071, "Cr_pv and Fe_pv at 400 eV": -4.91, "Cr_sv_GW and Fe_sv_GW at 900 eV": -4.997}}, {"distance_Å": 2.2, "all_electrons_eV": null, "VASP_eV": {"Cr and Fe at 400 eV": -4.109, "Cr_pv and Fe_pv at 400 eV": -4.024, "Cr_sv_GW and Fe_sv_GW at 900 eV": -4.061}}]}, "notes_on_the_results": {"doubts": ["At 1.1, 1.2, 1.3, 1.4, 1.5, 1.6 Å a coupled-cluster amplitude is over 0.25, so one determinant describes the pair poorly, and MP2 and CCSD(T) are less sure there.", "At 1, 1.1, 1.2, 1.3, 1.4, 1.5, 1.6 Å MP2 is over 1.5 eV and over 10% from CCSD(T), so its second order isn't enough there."]}, "run_times": ["a free atom's levels in PySCF, in r²SCAN and then Hartree–Fock, to choose its frozen core, 2 runs (1 atoms): 7 to 9 s each on 16 vCPUs (AMD EPYC).", "all-electron runs of a free atom in PySCF: a search of its configurations in r²SCAN, and then LDA, PBE0, ωB97M-V, Hartree–Fock, MP2 and CCSD(T), 2 runs (1 atoms): 36 to 110 s each on 16 vCPUs (AMD EPYC, Intel Xeon).", "all-electron runs of the pair at each distance in PySCF: a search of its configurations in r²SCAN, and then LDA, PBE0, ωB97M-V, Hartree–Fock, MP2 and CCSD(T) (2 atoms): 7,112 s on 32 vCPUs (Intel Xeon).", "a search of the pair's configurations, in all-electron Hartree–Fock in PySCF (2 atoms): 1,580 s on 16 vCPUs (AMD EPYC).", "all-electron runs of a free atom in PySCF, from each high-spin filling of its s and d orbitals: r²SCAN, LDA, PBE0, ωB97M-V, Hartree–Fock, MP2 and CCSD(T), 2 runs (1 atoms): 90 to 98 s each on 16 vCPUs (AMD EPYC).", "all-electron r²SCAN single points without spin in PySCF, of the pair and its atoms (2 atoms): 271 s on 16 vCPUs (AMD EPYC)."]}